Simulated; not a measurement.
{"formula": "SbP3O9", "space_group": "C222_1", "property": "electric field gradients and quadrupole couplings", "method": {"name": "r²SCAN", "program": "dft", "known_error": "In our tests on 74 crystals, 83 quadrupole couplings of various elements lay typically 10% from the measured ones, and within 25% four times in five, though small ones can be far off."}, "notes": ["The gradients are for atoms at rest. Vzz is the tensor's principal value of largest size. A coupling is the size of eQVzz/h, for the isotope's tabulated quadrupole moment Q (Stone, IAEA, INDC(NDS)-0833, 2021). A site's number counts its element's sites in the structure's order.", "Spin–orbit coupling is left out, which can move the gradients at and beside Sb. In our tests it moved some heavy elements' by next to nothing, and Bi's in Bi₂Se₃ by over half.", "The remaining notes are on the crystal's structure and ground state.", "The gap in r²SCAN is typically 20 to 30% too narrow, by our tests.", "With spin–orbit coupling a gap in r²SCAN is usually too narrow, so it needn't be nearer the real one than the gap without."], "values": {"sites": {"Sb": {"Vzz_1e21_V_per_m2": -22.5, "asymmetry": 0.17, "Vzz_axis": "along a", "isotope": "121Sb", "quadrupole_coupling_size_MHz": 295, "highest_NQR_line_MHz": 88.1}, "P1": {"Vzz_1e21_V_per_m2": -7.03, "asymmetry": 0.62}, "P2": {"Vzz_1e21_V_per_m2": -7.11, "asymmetry": 0.59}, "O1": {"Vzz_1e21_V_per_m2": 13.3, "asymmetry": 0.38, "isotope": "17O", "quadrupole_coupling_size_MHz": 8.25, "highest_NQR_line_MHz": 2.41}, "O2": {"Vzz_1e21_V_per_m2": 8.64, "asymmetry": 0.18, "isotope": "17O", "quadrupole_coupling_size_MHz": 5.35, "highest_NQR_line_MHz": 1.59}, "O3": {"Vzz_1e21_V_per_m2": 13.9, "asymmetry": 0.3, "isotope": "17O", "quadrupole_coupling_size_MHz": 8.63, "highest_NQR_line_MHz": 2.54}, "O4": {"Vzz_1e21_V_per_m2": 12.0, "asymmetry": 0.15, "isotope": "17O", "quadrupole_coupling_size_MHz": 7.46, "highest_NQR_line_MHz": 2.23}, "O5": {"Vzz_1e21_V_per_m2": 10.8, "asymmetry": 0.08, "isotope": "17O", "quadrupole_coupling_size_MHz": 6.66, "highest_NQR_line_MHz": 2.0}}}, "structure": {"cell": {"a": 8.684, "b": 11.261, "c": 7.062}, "sites": [["Sb", "4a", 0.1589, 0, 0], ["P", "4a", 0.7316, 0, 0], ["P", "8c", 0.0174, 0.325, 0.4577], ["O", "4b", 0, 0.3778, 0.25], ["O", "8c", 0.0056, 0.1964, 0.0303], ["O", "8c", 0.119, 0.3942, 0.94], ["O", "8c", 0.1674, 0.3747, 0.5334], ["O", "8c", 0.1819, 0.0279, 0.6777]], "relaxed_in": "r²SCAN", "starting_structure": "a guess, made by putting other elements into another crystal's structure, and relaxing or resizing it with learned potentials"}, "ground_state": {"method": "r²SCAN", "program": "dft", "energy_above_hull_meV_per_atom": 9, "magnetic_order": "none"}, "notes_on_the_results": {"notes": ["By Löwdin's projections, Sb's p orbital along the axis of Vzz holds 0.58 electrons, and the two across it 0.44 each on average. These counts move charge from anions to cations, so they compare only between sites with like neighbours, and to about 0.03 electron. In our tests an imbalance of under 0.2 electron followed the gradient poorly.", "The remaining notes are on the crystal's structure and ground state.", "An estimate puts this formula's other structure higher. It rests on a stored DFT result in the DFT code's r²SCAN+rVV10, shifted by a fit to the scale of the DFT code's r²SCAN. Only the shift depends on a structure that a learned potential relaxed."]}, "run_times": {"this_property": ["r²SCAN single point with electric field gradients (26 atoms, 128 k-points): 16 s on 16 vCPUs (AMD EPYC).", "r²SCAN single point (26 atoms, 128 k-points): 19 s on 16 vCPUs (AMD EPYC).", "Together these used 9.3 vCPU-minutes."]}}